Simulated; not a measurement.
{"formula": "K2AgH3", "space_group": "Cmce", "property": "refractive index and optical absorption", "method": {"name": "r²SCAN by independent particles, moved to HSE06's gap, without excitons, local fields, phonons or spin–orbit coupling", "program": "dft", "known_error": "In our tests on 54 crystals with direct gaps over 1.2 eV, it missed the refractive index measured below the gap by 3% on average, while Abbe numbers were about a quarter too high, and absorption near the edge was often only half the measured."}, "notes": ["The onsets share the error of HSE06's gap. In our tests on 80 compounds of Cu or Ag, HSE06 missed the measured gap by 0.35 eV on average, and was usually too narrow.", "The remaining notes are on the crystal's structure and ground state.", "The gap in r²SCAN is typically 20 to 30% too narrow, by our tests."], "caution": "The crystal's structure or ground state is in some doubt; see the notes after the results.", "structure": {"cell": {"a": 5.854, "b": 11.46, "c": 13.27}, "sites": [["K", "8f", 0, 0.056, 0.1513], ["K", "8f", 0, 0.1469, 0.5752], ["Ag", "8f", 0, 0.2469, 0.3348], ["H", "8e", 0.25, 0.2832, 0.25], ["H", "8f", 0, 0.0902, 0.3659], ["H", "8f", 0, 0.1552, 0.9445]], "relaxed_in": "r²SCAN", "starting_structure": "a guess, made by putting other elements into another crystal's structure, and relaxing or resizing it with learned potentials"}, "values": {"refractive_index_at_long_wavelengths": 1.86, "electronic_permittivity": 3.47, "refractive_index_at_589_nm": 1.95, "refractive_index_at_589_nm_by_polarisation": {"along a": 1.97, "along b": 1.92, "along c": 1.95}, "birefringence_at_long_wavelengths": 0.038, "birefringence_at_589_nm": 0.054, "abbe_number": 14, "onset_of_direct_absorption_at_1_per_μm_eV": 3.96, "onset_above_band_gap_eV": 0.18, "onset_of_direct_absorption_at_10_per_μm_eV": 4.22, "direct_absorption_at_589_nm_per_μm": 0, "efficiency_of_an_ideal_solar_cell_0.5_μm_thick_by_direct_absorption_percent": 0.0}, "ground_state": {"method": "r²SCAN", "program": "dft", "energy_above_hull_meV_per_atom": 0, "magnetic_order": "none"}, "notes_on_the_results": {"notes": ["Every transition is moved up by 0.73 eV, which makes the least direct gap 3.94 eV, as in HSE06. The band gap in HSE06 is 3.78 eV, and without phonons nothing is absorbed between the two.", "The transition across r²SCAN's least direct gap, at Γ, is allowed: its Kane energy 2|p|²/m is 2.62 eV, as a mean over polarisations (7.9 along a, 0.00 along b and 0.00 along c).", "Some polarisation reaches 1 per μm at 3.94 eV, and at 4.36 eV all of them do, a spread of 0.41 eV. By axis, it is first reached at 3.94 eV along a, 4.36 eV along b and 4.16 eV along c.", "Up to 11 eV, the mean ε₂, smoothed by 0.1 eV, has a peak of 5.8 at 5.0 eV.", "The remaining notes are on the crystal's structure and ground state.", "Learned potentials relaxed some other structures of this formula and put them higher, and DFT didn't calculate them, so one may still be lower."]}, "run_times": {"this_property": ["HSE06 single point with band energies (24 atoms, 24 k-points, bands at 7 k-points): 32 s on 16 vCPUs (Intel Xeon).", "r²SCAN single point with independent-particle optics (24 atoms, 48 k-points, 24-point k-mesh for the optics, 168 bands, k·p interpolation between the k-points): 2.2 min on 4 vCPUs (Intel Xeon).", "r²SCAN single point with independent-particle optics (24 atoms, 48 k-points, 1 k-point for the optics, 42 empty bands): 44 s on 4 vCPUs (Intel Xeon).", "Together these used 20 vCPU-minutes."]}}